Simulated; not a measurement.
{"formula": "CsPbCl3", "space_group": "Pm-3m", "property": "relaxed structure and ground state", "method": {"name": "vdW-DF2", "program": "VASP 6.6.1", "in_general": "The crystal is relaxed with density functional theory in VASP, a plane-wave PAW code, using vdW-DF2, a nonlocal van der Waals functional, with spin. DFT starts from a learned potential's guess (PET-MAD or PET-OMat) where that lies near the starting structure, and from the starting structure too where the guess goes far. A few collinear magnetic orders are tried wherever a moment survives, and the relaxation keeps the starting symmetry unless such an order lowers it. All this is at 0 K, for perfectly ordered crystals, without zero-point energy, spin–orbit coupling or a Hubbard U. VASP gives the energies, forces and stresses, and our own optimiser moves the atoms and the cell, with the stress corrected for the finite cutoff.", "caveats": ["Spin–orbit coupling, which is left out, may narrow this gap. In our tests on 186 insulators with lead, pooled over methods from PBE and r²SCAN to hybrids and G₀W₀, it took 0.3 eV off the gap in the median, and up to 1.4."]}, "values": {"volume_Å3_per_atom": 38.94, "density_g_per_cm3": 3.81, "formation_energy_eV_per_atom": -1.798, "band_gap_eV": 2.38, "least_direct_gap_eV": 2.38, "magnetic_order": "none"}, "structure": {"cell": {"a": 5.796}, "sites": [["Cs", "1a", 0, 0, 0], ["Pb", "1b", 0.5, 0.5, 0.5], ["Cl", "3c", 0, 0.5, 0.5]], "relaxed_in": "vdW-DF2", "starting_structure": "a calculated one from the Materials Project", "before_relaxation": {"space_group": "Pm-3m", "cell": {"a": 5.68}, "sites": [["Cs", "1a", 0, 0, 0], ["Pb", "1b", 0.5, 0.5, 0.5], ["Cl", "3c", 0, 0.5, 0.5]]}}, "notes_on_the_results": {"notes": ["Relaxed CsPbCl₃: space group Pm-3m, 5 atoms in the primitive cell, 38.94 Å³ per atom, 3.81 g/cm³", "Neighbours: Cs has 12 Cl at 4.10 Å [CsCl₁₂ cuboctahedron]. Pb has 6 Cl at 2.90 Å [PbCl₆ octahedron]. Cl has 2 Pb at 2.90 Å (180° apart) and 4 Cs at 4.10 Å.", "Formation energy: −1.798 eV per atom, from bcc Cs (space group Im-3m), fcc Pb (space group Fm-3m) and Cl₂ molecules.", "Magnetism: no moments survive from a start with parallel spins.", "Band gap (vdW-DF2): 2.38 eV, direct, at R. Spin–orbit coupling, which is left out, may narrow this gap. In our tests on 186 insulators with lead, pooled over methods from PBE and r²SCAN to hybrids and G₀W₀, it took 0.3 eV off the gap in the median, and up to 1.4."]}, "run_times": {"this_calculation": ["VASP, vdW-DF2 single point (5 atoms, 32 k-points, spin-polarised, light settings): 20 s on 16 vCPUs (AMD EPYC).", "The learned potential PET-OMat, finite-difference Hessian to precondition DFT's relaxation, 2 runs (5 atoms): 9 s each on 4 vCPUs (AMD EPYC).", "VASP, vdW-DF2 relaxation, 2 runs (5 atoms, 3 steps): 51 s (5×5×5 k-mesh) and 3.8 min (32 k-points) on 16 vCPUs.", "VASP, vdW-DF2 single point with band energies (5 atoms, 54 k-points, bands at 22 k-points): 33 s on 16 vCPUs (AMD EPYC).", "Together these used 89 vCPU-minutes."]}}